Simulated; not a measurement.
{"formula": "Ba2Zn2As3", "space_group": "C2/m", "property": "lattice thermal conductivity", "of": {"temperature_K": 600}, "method": {"name": "the phonons' Boltzmann equation with three-phonon, four-phonon and isotope scattering, and wave-like tunnelling between branches, on forces from r²SCAN+rVV10", "program": "The DFT code, phono3py 4.13 and FourPhonon 1.3, with our own scripts for the force constants", "known_error": "In our tests near 300 K, some in PBEsol, crystals that were too anharmonic for this method or had imaginary modes came out at 0.3 to 4 times the measured value."}, "notes": ["The crystal is taken as perfectly ordered, and any mixing of its elements on one kind of site, as in a solid solution, would usually lower the conductivity, and greatly if their masses differ widely.", "An element's sites are numbered in the order in which the structure lists them.", "Wavevectors q are in the reciprocal axes of the conventional cell."], "caution": "Some of these results are doubtful; see the notes after them.", "structure": {"cell": {"a": 16.971, "b": 4.372, "c": 12.284, "beta": 126.45}, "sites": [["Ba", "4i", 0.108, 0, 0.4484], ["Ba", "4i", 0.2336, 0, 0.8371], ["Zn", "4i", 0.0837, 0, 0.1402], ["Zn", "4i", 0.4633, 0, 0.1865], ["As", "4i", 0.1016, 0, 0.9486], ["As", "4i", 0.3586, 0, 0.721], ["As", "4i", 0.4305, 0, 0.3773]], "relaxed_in": "r²SCAN+rVV10", "starting_structure": "a calculated one, made by putting other elements into a structure from the Materials Project or the Crystallography Open Database and relaxing it with the learned potential PET-OMat"}, "values": {"conductivity_W_per_m_K": null}, "ground_state": {"method": "r²SCAN+rVV10", "program": "dft", "energy_above_hull_meV_per_atom": 22, "magnetic_order": "none"}, "notes_on_the_results": {"notes": ["The conductivity isn't settled, since in displacements as large as thermal motion's at 600 K the cubic forces are 30.9% of the harmonic ones, and we trust force constants of the lattice at rest only up to 30%. Its phonons' widths are on average 6.2% of their frequencies. The fitted force constants give no imaginary phonon.", "The solution itself came to 0.98 W/(m K), as a mean over directions. That and the figures below may be far off, and count as no values. In our tests, crystals that were too anharmonic mostly came out at 0.4 to 0.9 times their measured conductivities, but CuI at 4 times. The force constants were fitted to the forces in 100 randomly displaced supercells, without the long-range forces of Born charges, for which the crystal's gap in r²SCAN+rVV10 is too narrow.", "By direction, the solution came to 0.93 W/(m K) along a, 1.23 along b and 0.87 along c, and its principal values are 0.75, 0.94 and 1.23. The lowest lies 16° from the normal to a and b.", "The heat capacity is 1.57 MJ/(m³ K). In displacements as large as classical thermal motion's, the cubic forces are 31% of the harmonic ones. The strongest bonds set that figure, which says little of a loosely held atom. Over all the modes, most of which carry little heat, the phonons' widths are on average 6.2% of their frequencies. Four-phonon collisions make 12% of the scattering of those that carry the heat.", "Half of the heat is carried by phonons below 36 cm⁻¹, and nine tenths below 94, in a spectrum that reaches 237 and whose widest gap runs from 209 to 231. Half is carried by free paths of over 14 nm, in modes that hold 0.75% of the heat capacity. Half is carried by phonons that are faster than 2.1 km/s, and half by those that live longer than 6.8 ps. These medians follow whichever modes still carry the heat, so more scattering can raise them.", "By frequency, in steps of 20 cm⁻¹ from zero, the shares of the heat are 13, 44, 21, 7, 6 and 5%, with 3% above 120. By branch, counted from the lowest at each wavevector, the first 6 carry 29, 23, 25, 3, 2 and 1%, and the other 36 together 18%.", "These are the 8 modes with the largest shares of the heat on this mesh of 450 wavevectors, each with its number of equivalent wavevectors, its frequency, speed and lifetime, and their joint share: branch 3 at q = (0, 1/15, 0), ×2, 20 cm⁻¹, 4.0 km/s, 25 ps, 3.7%; branch 3 at q = (1/3, 0, 0), ×2, 32 cm⁻¹, 3.8 km/s, 13 ps, 2.4%; branch 3 at q = (0, 0, 1/5), ×2, 25 cm⁻¹, 3.7 km/s, 13 ps, 2.3%; branch 3 at q = (0, 1/15, 1/5), ×4, 35 cm⁻¹, 3.9 km/s, 7.1 ps, 2.3%; branch 3 at q = (1/3, 1/15, −1/5), ×4, 35 cm⁻¹, 4.0 km/s, 6.8 ps, 2.2%; branch 3 at q = (1/3, 1/15, 0), ×4, 37 cm⁻¹, 3.5 km/s, 8.4 ps, 2.2%; branch 3 at q = (1/3, 0, −1/5), ×2, 29 cm⁻¹, 4.2 km/s, 8.4 ps, 2.0%; branch 1 at q = (0, 1/15, 1/5), ×4, 18 cm⁻¹, 2.1 km/s, 20 ps, 1.9%. The modes nearest Γ also stand for the longer waves that the mesh misses, so their shares, and those of the lowest frequencies, depend on the mesh.", "It would be 12% higher without four-phonon scattering, the same with one isotope of each element, and 1% lower by relaxation times, which treat every collision as resisting the flow. Tunnelling between modes gives 21% of it, or 0.20 W/(m K), which is left out of the shares of the heat above. Our own correction for the longest sound waves, which phono3py's mesh samples poorly, gives 12% of the conductivity. In grains of 100 nm, whose walls scatter every phonon, it is 0.84 W/(m K), or 86% as much. That includes 0.20 W/(m K) of tunnelling, which was calculated again with the walls' scattering added to the modes' widths. Of the heat in those grains, tunnelling aside, half is carried below 40 cm⁻¹ and nine tenths below 99, and the lowest three branches carry 71%. With tunnelling, the conductivity within such a grain is 0.79 W/(m K) along a, 1.07 along b and 0.75 along c. Tunnelling isn't calculated again for the mean values without four-phonon scattering and with one isotope of each element, but is held at 0.20 W/(m K).", "By the fitted force constants, the lowest optical mode at Γ is 56 cm⁻¹, moving the atoms mostly along b, with 54% of its kinetic energy on As (43% on As3) and 40% on Ba (39% on Ba2); and the lowest mode of the waves that double the cell, at q = (0, 0, 1/2), is 34 cm⁻¹, moving the atoms mostly along a, with 35% of its kinetic energy on Zn (20% on Zn1 and 15% on Zn2), 35% on Ba (34% on Ba2) and 31% on As (16% on As1 and 12% on As2). Under 40 cm⁻¹ the fit can be off by tens of cm⁻¹, and can hide a weak instability. A mode can be low because its atoms are heavy, so these shares needn't show which atom is held most loosely.", "At 600 K its phonons are strongly damped. Heat then also shifts their frequencies, which is left out, and can change the value by a third or more.", "A separate calculation of its harmonic spectrum, by frozen waves, found no imaginary mode at its own wavevectors.", "The remaining notes are on the crystal's structure and ground state.", "In r²SCAN+rVV10, a gap as narrow as this crystal's is often half the real one, or less."]}, "run_times": {"this_property": ["Drawing of randomly displaced supercells: 1 s on 4 vCPUs (Intel Xeon).", "r²SCAN+rVV10 single point, 104 runs: from 14 s (42 atoms, 12 k-points) to 2.7 min (70 atoms, 24 k-points) on 16 vCPUs, summing to 94 min.", "phono3py and FourPhonon, phonon Boltzmann transport with three-phonon scattering and randomly sampled four-phonon processes, after a fit of force constants to given forces (14 atoms, 450 three-phonon q-points): 4.2 min on 16 vCPUs (Intel Xeon).", "Together these used 26 vCPU-hours."]}}